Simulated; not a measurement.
{"formula": "LaMg2AgAu4", "space_group": "R-3m", "property": "optical response and colour of a metal", "method": {"name": "r²SCAN", "program": "dft", "known_error": "In our tests on 21 metals, its reflectance near 633 nm missed the measured one by 4 percentage points in the median, but by 19 to 28 in copper, TiN and AuAl₂, and in an earlier test by 38 in VN."}, "notes": ["The spectrum is that of independent particles, without local fields or spin–orbit coupling. The free electrons' damping isn't calculated, but taken as 0.1 eV. The transitions between bands are smeared by 0.1 eV, and their lifetimes, which would smooth peaks and dips, are left out.", "A reflectance is a flat surface's at normal incidence, and the colour is that of its mirror reflection in daylight. They and ε are means over polarisations. The film is free-standing and has that mean ε, and the sunlight is AM1.5G. The sphere is far smaller than the wavelength, and a value for a range is a mean over photon energy. The dip is the lowest clear local minimum from 390 to 750 nm, and its place is only rough.", "r²SCAN puts the filled d bands of Au too high, so any transitions from them begin too low, in a true metal by some tenths of an eV. r²SCAN misplaces the f levels of La, so the transitions from or to them are unreliable.", "The lowest plasmon is taken as the first energy at which ε₁ rises through zero with an ε₂ under 2, or under 5 if that zero is sharp."], "structure": {"cell": {"a": 4.602, "c": 27.262}, "sites": [["La", "3a", 0, 0, 0], ["Mg", "6c", 0, 0, 0.231], ["Ag", "3b", 0, 0, 0.5], ["Au", "6c", 0, 0, 0.1223], ["Au", "6c", 0, 0, 0.3977]], "relaxed_in": "r²SCAN", "starting_structure": "a calculated one from the Alexandria database"}, "values": {"unscreened_plasma_energy_of_free_electrons_eV": 4.86, "least_unscreened_plasma_energy_over_polarisations_eV": 3.79, "polarisation_of_plasmon_and_onset": "across c", "lowest_plasmon_eV": null, "interband_onset_eV": null, "reflectance_percent": {"450 nm": 59, "550 nm": 67, "633 nm": 69, "650 nm": 68}, "permittivity_at_633_nm": {"ε1": -14, "ε2": 24}, "dip_in_reflectance": {"wavelength_nm": 440, "reflectance_percent": 58}, "interband_ε2": {"0.5 eV": 53, "0.75 eV": 45, "1 eV": 40, "1.25 eV": 34, "1.5 eV": 26, "2 eV": 22, "3 eV": 8.7, "5 eV": 4.0}, "plasmonic_quality_−ε1/ε2_at_633_nm": 0.57, "colour_CIELAB": {"L*": 86, "a*": -1, "b*": 6, "C*": 6}, "sunlight_absorbed_by_an_opaque_piece_percent": 32, "daylight_through_a_10_nm_film_percent": 24, "width_of_hyperbolic_range_eV": 0.0, "absorption_of_a_small_sphere_in_water_um2_per_um3": {"400 to 700 nm": 19, "700 to 1350 nm": 4.4}, "mean_interband_ε2_from_800_to_2500_nm": 39}, "ground_state": {"method": "r²SCAN", "program": "dft", "energy_above_hull_meV_per_atom": 93, "magnetic_order": "none"}, "notes_on_the_results": {"notes": ["The free electrons' plasma energy is 4.86 eV (5.3 across c and 3.8 along c). The plasmon is given for light polarised across c, where the crystal conducts best. That polarisation's ε₁ first rises through zero at 8.77 eV, but with an ε₂ of 2.0 that is too damped to count as a plasmon. With such a loss a zero counts only if its width is under a fifth of its energy, and this one's width is 5.16 eV. That polarisation has no plasmon up to 22 eV.", "Up to 8 eV, the mean ε₂ of the transitions between bands has a local peak of 6.0 at 4.2 eV. For light polarised across c, the ε₂ of the transitions between bands is already over 1 at 0.3 eV, the lowest energy that is looked at, so no onset is given.", "At 633 nm, depending on the polarisation, it reflects 67% across c and 72% along c, a contrast of 5 points.", "Between 0.5 and 5 eV, a small sphere of it in water absorbs with its most prominent peak at 3.47 eV, where its cross-section for each volume is 83 μm² per μm³ and ε is −3.1 + 4.3i for the polarisation that absorbs most. By 5 eV that cross-section has risen further, to 107. The sphere's plasmon needs ε₁ near −3.5 and a small ε₂.", "From 7.11 eV to 7.59 eV, ε₁ is negative for one polarisation and positive for another, and that is the widest of several such stretches. But to count as hyperbolic it has to be larger in size than ε₂ in both, and no such range is 0.05 eV wide. Within that stretch it comes nearest at 7.28 eV, where ε is −0.65 + 2.5i across c and 0.31 + 3.0i along c."]}, "run_times": {"this_property": ["r²SCAN single point with independent-particle optics (8 atoms, 400 k-points, 125 bands, k·p interpolation between the k-points): 72 s on 4 vCPUs (AMD EPYC)."]}}